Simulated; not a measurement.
{"formula": "Ba4CaTi5O15", "space_group": "P4/mmm", "property": "infrared spectrum", "method": {"name": "r²SCAN, from the harmonic vibrations at Γ and the Born charges", "program": "dft", "known_error": "In our tests of r²SCAN on 200 measured infrared and Raman lines of 41 crystals, half of the frequencies were within 1.6% and nine in ten within 7%, soft ones worst, but no intensity was compared with a measurement."}, "notes": ["Only a few kinds of bond are examined in naming a mode's motion, so it may also stretch others.", "The lines are at their harmonic, transverse frequencies, and a negative one is imaginary. Stability away from Γ wasn't calculated. Intensities are areas, averaged over directions and for a mole of the formula as it's written. A relative one has the largest as 100, and is null where symmetry forbids the line. Brackets give the direction of the field that is absorbed. Only the main shares of the kinetic energy are given.", "The remaining notes are on the crystal's structure and ground state.", "The gap in r²SCAN is typically 20 to 30% too narrow, by our tests."], "caution": "Some of these results are doubtful; see the notes after them.", "structure": {"cell": {"a": 3.967, "c": 19.827}, "sites": [["Ba", "2g", 0, 0, 0.196], ["Ba", "2g", 0, 0, 0.3988], ["Ca", "1a", 0, 0, 0], ["Ti", "1d", 0.5, 0.5, 0.5], ["Ti", "2h", 0.5, 0.5, 0.095], ["Ti", "2h", 0.5, 0.5, 0.2975], ["O", "1c", 0.5, 0.5, 0], ["O", "2e", 0, 0.5, 0.5], ["O", "2h", 0.5, 0.5, 0.1966], ["O", "2h", 0.5, 0.5, 0.3988], ["O", "4i", 0, 0.5, 0.0925], ["O", "4i", 0, 0.5, 0.2974]], "relaxed_in": "r²SCAN", "starting_structure": "a calculated one from the Materials Project"}, "values": {"infrared_active_lines": 25, "strongest_line_cm-1": null, "as_calculated_for_the_unstable_structure": {"strongest_line_cm-1": null, "its_intensity_km_per_mol": null, "total_intensity_km_per_mol": 54559, "highest_polar_longitudinal_frequency_cm-1": 872, "lines": [{"frequency_cm-1": -198, "symmetry": "A2u (∥ c)", "relative_intensity": 52, "raman_active": false, "kinetic_energy": "O 56%, Ti 42%", "motion": "stretches Ti–O"}, {"frequency_cm-1": -194, "symmetry": "Eu (⊥ c)", "relative_intensity": 100, "raman_active": false, "kinetic_energy": "O 57%, Ti 39%", "motion": "stretches Ti–O"}, {"frequency_cm-1": -181, "symmetry": "Eu (⊥ c)", "relative_intensity": 3, "raman_active": false, "kinetic_energy": "Ti 50%, O 46%", "motion": "stretches Ti–O"}, {"frequency_cm-1": -175, "symmetry": "Eg", "relative_intensity": null, "raman_active": true, "kinetic_energy": "Ti 59%, O 41%", "motion": "stretches Ti–O"}, {"frequency_cm-1": -164, "symmetry": "Eu (⊥ c)", "relative_intensity": 0, "raman_active": false, "kinetic_energy": "Ti 67%, O 32%", "motion": "stretches Ti–O"}, {"frequency_cm-1": -117, "symmetry": "Eg", "relative_intensity": null, "raman_active": true, "kinetic_energy": "Ti 78%, O 21%", "motion": "stretches Ti–O"}, {"frequency_cm-1": 71, "symmetry": "Eg", "relative_intensity": null, "raman_active": true, "kinetic_energy": "Ba 68%, O 24%"}, {"frequency_cm-1": 78, "symmetry": "Eu (⊥ c)", "relative_intensity": 0, "raman_active": false, "kinetic_energy": "Ba 50%, O 23%, Ca 19%"}, {"frequency_cm-1": 88, "symmetry": "Eu (⊥ c)", "relative_intensity": 1, "raman_active": false, "kinetic_energy": "Ca 66%, Ba 20%"}, {"frequency_cm-1": 103, "symmetry": "A1g", "relative_intensity": null, "raman_active": true, "kinetic_energy": "Ba 83%"}, {"frequency_cm-1": 110, "symmetry": "Eg", "relative_intensity": null, "raman_active": true, "kinetic_energy": "Ba 94%"}, {"frequency_cm-1": 112, "symmetry": "A2u (∥ c)", "relative_intensity": 0, "raman_active": false, "kinetic_energy": "Ba 69%"}, {"frequency_cm-1": 145, "symmetry": "Eu (⊥ c)", "relative_intensity": 0, "raman_active": false, "kinetic_energy": "Ba 39%, Ti 35%, O 26%"}, {"frequency_cm-1": 149, "symmetry": "A1g", "relative_intensity": null, "raman_active": true, "kinetic_energy": "Ba 98%"}, {"frequency_cm-1": 163, "symmetry": "A2u (∥ c)", "relative_intensity": 0, "raman_active": false, "kinetic_energy": "Ba 36%, Ti 34%, O 22%"}, {"frequency_cm-1": 167, "symmetry": "Eg", "relative_intensity": null, "raman_active": true, "kinetic_energy": "O 62%, Ti 20%, Ba 18%"}, {"frequency_cm-1": 179, "symmetry": "A2u (∥ c)", "relative_intensity": 0, "raman_active": false, "kinetic_energy": "Ca 69%, Ba 23%"}, {"frequency_cm-1": 185, "symmetry": "Eu (⊥ c)", "relative_intensity": 2, "raman_active": false, "kinetic_energy": "Ba 35%, O 35%, Ti 30%"}, {"frequency_cm-1": 190, "symmetry": "Eg", "relative_intensity": null, "raman_active": true, "kinetic_energy": "O 53%, Ti 29%, Ba 18%"}, {"frequency_cm-1": 200, "symmetry": "Eu (⊥ c)", "relative_intensity": 0, "raman_active": false, "kinetic_energy": "O 67%, Ti 28%"}, {"frequency_cm-1": 206, "symmetry": "A2u (∥ c)", "relative_intensity": 0, "raman_active": false, "kinetic_energy": "Ti 47%, O 28%, Ba 18%"}, {"frequency_cm-1": 217, "symmetry": "A1g", "relative_intensity": null, "raman_active": true, "kinetic_energy": "Ti 55%, O 29%, Ba 15%"}, {"frequency_cm-1": 243, "symmetry": "Eu (⊥ c)", "relative_intensity": 0, "raman_active": false, "kinetic_energy": "O 99%"}, {"frequency_cm-1": 264, "symmetry": "A2u (∥ c)", "relative_intensity": 0, "raman_active": false, "kinetic_energy": "Ti 56%, O 42%"}, {"frequency_cm-1": 266, "symmetry": "B2u", "relative_intensity": null, "raman_active": false, "kinetic_energy": "O 100%"}, {"frequency_cm-1": 275, "symmetry": "A1g", "relative_intensity": null, "raman_active": true, "kinetic_energy": "O 54%, Ti 44%"}, {"frequency_cm-1": 287, "symmetry": "B1g", "relative_intensity": null, "raman_active": true, "kinetic_energy": "O 100%"}, {"frequency_cm-1": 303, "symmetry": "B2u", "relative_intensity": null, "raman_active": false, "kinetic_energy": "O 100%"}, {"frequency_cm-1": 307, "symmetry": "Eu (⊥ c)", "relative_intensity": 0, "raman_active": false, "kinetic_energy": "O 100%"}, {"frequency_cm-1": 311, "symmetry": "Eg", "relative_intensity": null, "raman_active": true, "kinetic_energy": "O 100%"}, {"frequency_cm-1": 318, "symmetry": "B1g", "relative_intensity": null, "raman_active": true, "kinetic_energy": "O 100%"}, {"frequency_cm-1": 329, "symmetry": "B2u", "relative_intensity": null, "raman_active": false, "kinetic_energy": "O 100%"}, {"frequency_cm-1": 334, "symmetry": "Eu (⊥ c)", "relative_intensity": 0, "raman_active": false, "kinetic_energy": "O 99%"}, {"frequency_cm-1": 343, "symmetry": "Eg", "relative_intensity": null, "raman_active": true, "kinetic_energy": "O 100%"}, {"frequency_cm-1": 454, "symmetry": "Eu (⊥ c)", "relative_intensity": 0, "raman_active": false, "kinetic_energy": "O 96%", "motion": "stretches Ti–O"}, {"frequency_cm-1": 461, "symmetry": "Eg", "relative_intensity": null, "raman_active": true, "kinetic_energy": "O 97%", "motion": "stretches Ti–O"}, {"frequency_cm-1": 476, "symmetry": "Eg", "relative_intensity": null, "raman_active": true, "kinetic_energy": "O 97%", "motion": "stretches Ti–O"}, {"frequency_cm-1": 476, "symmetry": "Eu (⊥ c)", "relative_intensity": 0, "raman_active": false, "kinetic_energy": "O 97%", "motion": "stretches Ti–O"}, {"frequency_cm-1": 477, "symmetry": "A2u (∥ c)", "relative_intensity": 1, "raman_active": false, "kinetic_energy": "O 96%", "motion": "stretches Ti–O"}, {"frequency_cm-1": 486, "symmetry": "A2u (∥ c)", "relative_intensity": 0, "raman_active": false, "kinetic_energy": "O 77%, Ti 22%"}, {"frequency_cm-1": 489, "symmetry": "A1g", "relative_intensity": null, "raman_active": true, "kinetic_energy": "O 80%, Ti 20%"}, {"frequency_cm-1": 500, "symmetry": "Eu (⊥ c)", "relative_intensity": 4, "raman_active": false, "kinetic_energy": "O 98%", "motion": "stretches Ti–O"}, {"frequency_cm-1": 526, "symmetry": "A2u (∥ c)", "relative_intensity": 0, "raman_active": false, "kinetic_energy": "O 60%, Ti 40%"}, {"frequency_cm-1": 538, "symmetry": "A1g", "relative_intensity": null, "raman_active": true, "kinetic_energy": "O 51%, Ti 49%"}, {"frequency_cm-1": 647, "symmetry": "A1g", "relative_intensity": null, "raman_active": true, "kinetic_energy": "O 93%", "motion": "stretches Ti–O"}, {"frequency_cm-1": 652, "symmetry": "A2u (∥ c)", "relative_intensity": 0, "raman_active": false, "kinetic_energy": "O 88%", "motion": "stretches Ti–O"}, {"frequency_cm-1": 660, "symmetry": "A1g", "relative_intensity": null, "raman_active": true, "kinetic_energy": "O 80%, Ti 18%", "motion": "stretches Ti–O"}, {"frequency_cm-1": 844, "symmetry": "A2u (∥ c)", "relative_intensity": 2, "raman_active": false, "kinetic_energy": "O 89%", "motion": "stretches Ti–O"}]}}, "ground_state": {"method": "r²SCAN", "program": "dft", "energy_above_hull_meV_per_atom": 22, "magnetic_order": "none"}, "notes_on_the_results": {"notes": ["By symmetry, the optical modes are 8A1g + 2B1g + 10Eg, seen in Raman spectra alone; 11A2u + 14Eu, seen in infrared spectra alone; and 3B2u, seen in neither.", "The mode at 194i cm⁻¹ would give the strongest line if its frequency were real. No line or strength counts as a value, since the structure is unstable.", "The Born charges, as means over directions and each element's atoms, are 2.75 for Ba, 2.52 for Ca, 7.18 for Ti and −3.29 for O. A line's dipole needn't follow from the mean Born charges, since their principal values run from −6.31 to −1.87 for O.", "An imaginary frequency means that in r²SCAN the crystal would distort along that vibration. Moving the atoms along the vibration at 198i cm⁻¹ would lower the space group to P4mm."]}, "run_times": {"this_property": ["r²SCAN DFPT Γ-point phonons, permittivity and Born charges with their ground state (25 atoms, 50 k-points, further k-points of its own for the field's response): 78 s on 16 vCPUs (AMD EPYC)."]}}